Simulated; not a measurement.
{"formula": "C16H19NO", "space_group": "P-1", "property": "effective masses", "method": {"name": "r²SCAN+rVV10 without spin–orbit coupling or phonons, as the bare bands' conductivity masses, averaged over each edge's carriers at 300 K", "program": "The DFT code and BoltzTraP2 26.3.1"}, "notes": ["A carrier's mass is the harmonic mean over directions.", "The distance to the next band is the least at one k-point, among the states within 0.1 eV of the edge.", "A density-of-states mass gives the effective density of states at 300 K, and can lie under the conductivity mass where a band isn't parabolic.", "Values are capped at 50 mₑ. A heavier mass is only rough, and the interpolation's noise can make it far too light.", "Coordinates of k are in the reciprocal axes of the conventional cell.", "The remaining notes are on the crystal's structure and ground state.", "In a crystal of molecules, the gap in r²SCAN+rVV10 was typically 35 to 45% narrower than by G₀W₀ in our tests."], "structure": {"cell": {"a": 5.171, "b": 9.166, "c": 13.631, "alpha": 88.42, "beta": 89.04, "gamma": 78.01}, "sites": [["C", "2i", 0.0408, 0.2106, 0.0385], ["C", "2i", 0.0496, 0.5255, 0.1851], ["C", "2i", 0.0806, 0.2697, 0.9393], ["C", "2i", 0.0901, 0.0251, 0.2271], ["C", "2i", 0.0927, 0.9833, 0.3259], ["C", "2i", 0.1379, 0.3816, 0.7442], ["C", "2i", 0.1374, 0.4374, 0.6396], ["C", "2i", 0.1468, 0.6213, 0.1053], ["C", "2i", 0.1967, 0.5947, 0.6342], ["C", "2i", 0.2612, 0.1146, 0.1921], ["C", "2i", 0.263, 0.0297, 0.3905], ["C", "2i", 0.2926, 0.2142, 0.8823], ["C", "2i", 0.3034, 0.2588, 0.7798], ["C", "2i", 0.3242, 0.3355, 0.5714], ["C", "2i", 0.4383, 0.1152, 0.3547], ["C", "2i", 0.4393, 0.1568, 0.2561], ["H", "2i", 0.0405, 0.0867, 0.6483], ["H", "2i", 0.0431, 0.0113, 0.8224], ["H", "2i", 0.0664, 0.5531, 0.3864], ["H", "2i", 0.0551, 0.5534, 0.8482], ["H", "2i", 0.067, 0.6724, 0.6817], ["H", "2i", 0.2174, 0.4576, 0.224], ["H", "2i", 0.2599, 0.5517, 0.049], ["H", "2i", 0.1734, 0.64, 0.5591], ["H", "2i", 0.2835, 0.2235, 0.5704], ["H", "2i", 0.2607, -0.0019, 0.4678], ["H", "2i", 0.3072, 0.3812, 0.4964], ["H", "2i", 0.2836, 0.6837, 0.1369], ["H", "2i", 0.4334, 0.1924, 0.0694], ["H", "2i", 0.4013, 0.5894, 0.6558], ["H", "2i", 0.4518, 0.1278, 0.9109], ["H", "2i", 0.4502, 0.1911, 0.7332], ["H", "2i", 0.4219, 0.7786, 0.7726], ["H", "2i", 0.4249, 0.8488, 0.5966], ["H", "2i", 0.5297, 0.3248, 0.5938], ["O", "2i", 0.1839, 0.7925, 0.93], ["N", "2i", 0.2632, 0.1632, 0.0935]], "relaxed_in": "r²SCAN+rVV10", "starting_structure": "a measured one from the Crystallography Open Database"}, "values": {"electron_mass_mₑ": 9.1, "electron_masses_by_direction_mₑ": {"at 3° from the normal to the bc plane": 5.9, "at 24° from [01−1]": 10, "at 3° from [011]": 16}, "electron_density_of_states_mass_mₑ": 7.6, "effective_density_of_conduction_states_at_300_K_per_cm3": 5.3e+20, "conduction_bottom_at": "near k = (0.4, −0.26, 0.49)", "distance_to_the_next_conduction_band_eV": 0.0, "hole_mass_mₑ": 26, "hole_masses_by_direction_mₑ": {"at 17° from [110]": 17, "at 17° from [1−10]": 27, "at 9° from c": "over 50"}, "hole_density_of_states_mass_mₑ": 12, "effective_density_of_valence_states_at_300_K_per_cm3": 1e+21, "valence_top_at": "zone-boundary point k = (0, 0, 0.5)", "distance_to_the_next_valence_band_eV": 0.01}, "ground_state": {"method": "r²SCAN+rVV10", "program": "dft", "energy_above_hull_meV_per_atom": 135, "magnetic_order": "none"}, "notes_on_the_results": {"notes": ["Holes, whose edge lies at the zone-boundary point k = (0, 0, 0.5): 16.6 mₑ at 17° from [110], 26.7 at 17° from [1−10] and 61 at 9° from c, with a harmonic mean of 26.3. Their density-of-states mass, with all bands and valleys, is 11.9 mₑ. At the edge's own wavevector, the next band lies 0.07 eV lower. Among the states within 0.1 eV of the edge, that vertical distance falls to about 0.01 eV.", "The remaining notes are on the crystal's structure and ground state.", "Its volume ends 8% smaller and its cell's b ends 6% shorter than in the measured structure from which it began. The calculation leaves out thermal and zero-point expansion."], "on_the_method": {"known_error": "We have no test on crystals of molecules or on bands as narrow as its electrons' and holes', whose masses depend strongly on the functional, and whose real carriers often hop as small polarons."}}, "run_times": {"this_property": ["r²SCAN+rVV10 single point with band energies, 5 runs (74 atoms, 16 k-points): from 10 s (bands at 1 k-point) to 56 s (bands at 320 k-points) on 16 vCPUs, summing to 3.0 min.", "BoltzTraP2, band interpolation and Boltzmann transport (74 atoms, 5 bands, 292 irreducible k-points): 2 s on 4 vCPUs (AMD EPYC).", "Together these used 49 vCPU-minutes."]}}